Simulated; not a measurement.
{"formula": "Na2MnCl4", "space_group": "Pbam", "property": "magnetic ordering temperature, exchange couplings and magnons", "method": {"name": "r²SCAN+U (U = 1.7 eV on Mn) fit to collinear orders' energies, with a classical Monte Carlo", "program": "The DFT code and UppASD 6.0.2", "known_error": "On oxides and fluorides with a U it was mostly too low, and came within a quarter of the measured ordering temperature for 7 of 9 in our first test but only 1 of 11 in a second, where it gave 0.1 to 2 times the measured one, and it was far too high for a ferromagnetic iodide."}, "notes": ["These values belong to the calculated collinear order, which may well not be the real one, and another order would have others.", "The couplings are from the energies of collinear orders, with the relaxed crystal held. 11 runs were made, in cells of up to 28 atoms. The k-meshes have 18 to 30 points.", "The Curie–Weiss temperature is much rougher than an ordering temperature, and can have the wrong sign where couplings compete.", "With the same couplings, quantum spins S would have mean-field and Curie–Weiss temperatures (S + 1)/S times as large as these classical ones.", "With a U the couplings and magnons may still be too strong. Classical spins order too low, which can hide that in the temperature.", "The remaining notes are on the crystal's structure and ground state.", "A real form can lie above another if it is made at high pressure or temperature. DFT can also misrank two forms, as r²SCAN puts rutile above anatase, and hcp Co above bcc.", "In our tests on five chlorides and bromides, the gap in r²SCAN with a U was up to 1.5 eV too narrow.", "r²SCAN+U can choose the wrong magnetic order, or give one to a crystal that really has none."], "caution": "Some of these results are doubtful; see the notes after them.", "structure": {"cell": {"a": 6.918, "b": 11.899, "c": 3.845}, "sites": [["Na", "4g", 0.086, 0.319, 0], ["Mn", "2b", 0, 0, 0.5], ["Cl", "4g", 0.2405, 0.044, 0], ["Cl", "4h", 0.1223, 0.8018, 0.5]], "relaxed_in": "r²SCAN+U (U = 1.7 eV on Mn)", "starting_structure": "a measured one from the Crystallography Open Database"}, "values": {"neel_temperature_K": null}, "ground_state": {"method": "r²SCAN+U", "program": "dft", "energy_above_hull_meV_per_atom": 8, "magnetic_order": "antiferromagnetic", "kind_of_order_is_decided_in_this_method": false}, "notes_on_the_results": {"notes": ["The fit is too poor for any of the figures below to be given as a value. Such a misfit comes from couplings of more than two spins, from orbitals that are filled differently in different orders, or from longer couplings than could be fitted.", "They are fitted to E = −Σ J e·e over pairs of unit vectors, so a positive J favours parallel spins. There are 3 couplings, out to 6.9 Å, which take in those of longer bonds. Of the couplings, 2 are too small to tell from none, and taken as none. The fit misses the energies by 0.23 meV per spin, where those energies span 1.2 meV per spin. The spins are Mn 5.0 μB, by the orders' net moments.", "The chief couplings in meV, each with the first atom's number of such neighbours: Mn–Mn +0.38 (2 at 3.84 Å).", "All of one atom's couplings add up to: Mn +0.76 meV.", "In the model this order is stable against every small turn, so no spiral, canting or other order lies lower.", "In a classical Monte Carlo (UppASD) it orders at 0.06 K, against 3.0 K in mean field. Its couplings of over a twentieth of the strongest join the spins only into chains. The Monte Carlo's figure then rests on what little holds the order together, and on the shape of the sample that was simulated, so it isn't given as a value. Whether and where the real crystal orders would also depend on quantum fluctuations and on the anisotropy, which is left out. The Curie–Weiss temperature is +3.0 K.", "Magnons, by UppASD's linear spin-wave theory without anisotropy: their band is 0.61 meV wide, and a softer mode lies below the long waves, so no speed is given for them.", "The remaining notes are on the crystal's structure and ground state.", "The crystal lies 8 meV per atom above another structure of this formula, one from Alexandria in space group Cmmm.", "The magnetic order is undecided, since the lowest states are too close to rank with confidence.", "The gap depends on the order: in r²SCAN+U and on the same k-points, another state, with a net moment of 5.0 μB per formula unit, has a gap that is 0.11 eV narrower."]}, "run_times": {"this_property": ["r²SCAN+U single point, 11 runs (spin-polarised): from 15 s (14 atoms, 30 k-points) to 43 s (28 atoms, 20 k-points) on 4 vCPUs (AMD EPYC), summing to 6.1 min.", "UppASD, classical Heisenberg Monte Carlo temperature scan with the model's ground state and spin waves (2 spins and 2 couplings per cell, supercells of some thousands of spins): 21 s on 16 vCPUs (Intel Xeon).", "Together these used 30 vCPU-minutes."]}}